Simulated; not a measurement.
{"formula": "Ti2NbCu", "space_group": "P4/mmm", "property": "orbital make-up of the electronic states", "method": {"name": "r²SCAN, with Löwdin's projections of the states", "program": "our DFT code", "known_error": "In our tests on 61 crystals, our DFT code and VASP agreed within 0.05 eV on a centre and 1 point on a share nine times in ten, but another choice of orbitals often changes a share by 10 to 60% of itself, and typically moves a centre by 0.1 eV, or by 0.3 for an early metal's d and 0.7 for a metal's p."}, "notes": ["Our DFT code projects the states on free atoms' orbitals, made orthogonal by Löwdin's method, and our own script averages over energy, so counts and shares are approximate.", "A shell's centre is the mean energy of the middle 80% of its filled states, over all its element's atoms, and its marks are the means around their 10% and 90% points. Its count includes its share of the bonds, so a formally empty shell has one too.", "Energies are from the Fermi level, and states are counted down to −12 eV, or −17 for Ti 3d and Nb 4d. A shell may have gaps between its marks, so its centre is a mean and needn't be a level. Weight in a distant band can pull a mark far out, and the centre too.", "Densities of states are of both spins, and are converged to about 5%, except beside narrow peaks and in dips. Those at the Fermi level are averaged over about 0.1 eV, so beside a steep edge they take in its tail.", "The rest of the states lies in shells that aren't named, such as most elements' outer s, or in no orbital, as between the atoms. Most metals' empty p shells aren't projected on, so their neighbours' counts and shares take in part of that weight."], "caution": "The crystal's structure or ground state is in some doubt; see the notes after the results.", "structure": {"cell": {"a": 3.212, "c": 6.161}, "sites": [["Ti", "2g", 0, 0, 0.2567], ["Nb", "1c", 0.5, 0.5, 0], ["Cu", "1d", 0.5, 0.5, 0.5]], "relaxed_in": "r²SCAN", "starting_structure": "a calculated one from the Alexandria database"}, "values": {"filled_shells": {"Ti 3d": {"electrons_per_atom": 2.9, "centre_eV": -1.39, "lower_mark_eV": -3.6, "upper_mark_eV": -0.2}, "Nb 4d": {"electrons_per_atom": 4.6, "centre_eV": -1.56, "lower_mark_eV": -3.3, "upper_mark_eV": -0.4}, "Cu 3d": {"electrons_per_atom": 9.6, "centre_eV": -3.44, "lower_mark_eV": -3.9, "upper_mark_eV": -2.5}}, "states_at_the_fermi_level_per_eV_per_atom": 1.06, "mean_states_per_eV_per_atom_in_ranges_from_the_fermi_level": {"−1.5 to 0 eV": 1.15, "−0.3 to 0 eV": 1.27, "0 to 0.3 eV": 1.03, "0 to 1.5 eV": 0.88}, "shares_at_the_fermi_level_percent": {"Ti 3d": 59, "Nb 4d": 21, "Cu 3d": 4, "the rest": 16}, "states_at_the_fermi_level_per_eV_per_atom_of_its_element": {"Ti 3d": 1.24, "Nb 4d": 0.88, "Cu 3d": 0.18}}, "ground_state": {"method": "r²SCAN", "program": "our DFT code", "energy_above_hull_meV_per_atom": 78, "magnetic_order": "antiferromagnetic"}, "notes_on_the_results": {"notes": ["Within 1.5 eV of the Fermi level the density of states, per eV and atom and averaged over about 0.1 eV, is highest (1.37) at −0.25 eV. It stays above half of that from −2.43 to +0.93 eV, which reaches beyond those 1.5 eV. Within 1.5 eV of the Fermi level it is lowest (0.42) at +1.10 eV.", "The remaining notes are on the crystal's structure and ground state.", "DFT often gives a metal weak moments that the real one lacks, so this one's may not be real."]}, "run_times": {"this_property": ["Our DFT code, r²SCAN single point with density of states (8 atoms, 8×8×8 k-mesh, 16×16×16 k-mesh for the density of states, spin-polarised): 41 s on 16 vCPUs (Intel Xeon)."]}}